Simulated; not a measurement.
{"formula": "Mg3ZnO4", "space_group": "Cm", "property": "core-level shift in X-ray photoemission", "of": {"line": "O 1s", "reference": "IrO₂, in space group 136"}, "method": {"name": "r²SCAN without spin–orbit coupling, with a core electron taken out of one atom in a supercell of 64 atoms, and the valence electrons relaxed (ΔSCF). Our own script subtracts the reference crystal's result", "program": "VASP 6.6.1, with our DFT code and pydefect 0.10.1 for a charged supercell's images", "known_error": "In our tests on 16 lines of oxides with a gap, 11 shifts were 0.4 to 1.5 eV above the measured ones, by 1.1 on average, and the others, which were Ti's and those of the narrow-gap Bi₂O₂Se, were up to 0.8 below them."}, "notes": ["The hole leaves the supercell charged. The screening part includes a correction of +0.72 eV for its periodic images, with the electrons' permittivity of 3.1 that our DFT code gives in r²SCAN.", "Counted from the valence band's top, as the known error's measurements of such crystals are too, a shift tells as much of that top as of the atom's charge. Counted from the Fermi level, as most spectra are, the line would lie higher by up to that top's real distance from the conduction band. The top is r²SCAN's, whose error differs between kinds of state, so a small shift between two crystals with unlike tops may be the functional's.", "The sites of O are numbered as the structure lists them, and a value without a site is the mean over its atoms.", "A positive shift is a higher binding energy than the reference's. The initial-state part is from the level's depth in the ground state, and the screening part is positive where the hole is screened less well than in the reference. Satellites, vibrations and surfaces are left out.", "The level's depth is from the crystal's own cell, and the screening part from two runs of the supercell with the same settings, with the hole and without. There the hole's atom is a species of its own, and the others may have softer PAW files.", "The reference was calculated at its measured structure.", "The remaining notes are on the crystal's structure and ground state.", "The gap in r²SCAN is typically 20 to 30% too narrow, by our tests."], "caution": "The crystal's structure or ground state is in some doubt; see the notes after the results.", "structure": {"cell": {"a": 11.656, "b": 3.274, "c": 5.655, "beta": 119}, "sites": [["Mg", "2a", 0, 0, 0], ["Mg", "2a", 0.2488, 0, 0.915], ["Mg", "2a", 0.498, 0, 0.5028], ["Zn", "2a", 0.7461, 0, 0.4172], ["O", "2a", 0.0554, 0, 0.723], ["O", "2a", 0.3032, 0, 0.3046], ["O", "2a", 0.5503, 0, 0.2197], ["O", "2a", 0.8053, 0, 0.8086]], "relaxed_in": "r²SCAN", "starting_structure": "an ordered model of a disordered alloy, made by putting other elements into a structure from the Materials Project or the Crystallography Open Database and relaxing it with the learned potential PET-OMat"}, "values": {"binding_energy_from_the_valence_band_top_eV": 528.29, "binding_energy_shift_eV": -1.71, "initial_state_part_eV": -3.94, "screening_part_eV": 2.23, "binding_energy_from_the_valence_band_top_by_site_eV": {"O1": 528.25, "O2": 528.34, "O3": 528.28, "O4": 528.3}, "binding_energy_shift_by_site_eV": {"O1": -1.75, "O2": -1.66, "O3": -1.72, "O4": -1.7}, "initial_state_part_by_site_eV": {"O1": -4.21, "O2": -3.68, "O3": -3.95, "O4": -3.93}, "screening_part_by_site_eV": {"O1": 2.45, "O2": 2.02, "O3": 2.23, "O4": 2.24}, "counted_from": "the valence band's top", "reference_counted_from": "the Fermi level"}, "ground_state": {"method": "r²SCAN", "program": "our DFT code", "energy_above_hull_meV_per_atom": 82, "magnetic_order": "none"}, "notes_on_the_results": {"notes": ["The remaining notes are on the crystal's structure and ground state.", "Another structure of this formula, one from the Materials Project in space group Pm-3m, lies 60 meV per atom below the crystal."]}, "run_times": {"this_property": ["Our DFT code, r²SCAN DFPT permittivity and Born charges with their ground state (8 atoms, 96 k-points, further k-points of its own for the field's response): 8 s on 16 vCPUs (AMD EPYC).", "pydefect, image-charge correction: 2 s on 4 vCPUs (AMD EPYC).", "Its runs, timed or not, include those on its reference."]}}